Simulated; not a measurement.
{"formula": "La4CuMn3O12", "space_group": "P-1", "property": "magnetic moments under pressure", "method": {"name": "r²SCAN+U (U = 1.7 eV on Mn), from cells of slightly less and more volume with the shape and atoms relaxed, at 0 K", "program": "dft", "known_error": "In our tests of r²SCAN on three strongly magnetic metals, the net moment's fall with pressure was within 12% of the measured one in two of them, but three times too small in YFe₂, and in 29 crystals whose d ln m/d ln V was 1 or more, another meta-GGA found no magnetic order in half, and typically differed by a factor of two in the rest."}, "notes": ["The remaining notes are on the crystal's structure and ground state.", "r²SCAN+U can choose the wrong magnetic order, or give one to a crystal that really has none."], "caution": "The crystal's structure or ground state is in some doubt; see the notes after the results.", "values": {"log_moment_slope_with_log_volume": 0.44, "hydrostatic_bulk_modulus_GPa": 163}, "structure": {"cell": {"a": 5.535, "b": 5.515, "c": 7.797, "alpha": 90.11, "beta": 89.98, "gamma": 90.09}, "sites": [["La", "2i", 0.0073, 0.4722, 0.2451], ["La", "2i", 0.4962, 0.9766, 0.2455], ["Cu", "1a", 0, 0, 0], ["Mn", "1b", 0, 0, 0.5], ["Mn", "1e", 0.5, 0.5, 0], ["Mn", "1h", 0.5, 0.5, 0.5], ["O", "2i", 0.0697, 0.9879, 0.7412], ["O", "2i", 0.2296, 0.7134, 0.0358], ["O", "2i", 0.2266, 0.7261, 0.4606], ["O", "2i", 0.2726, 0.2254, 0.4622], ["O", "2i", 0.2872, 0.2269, 0.0347], ["O", "2i", 0.4315, 0.4924, 0.7495]], "relaxed_in": "r²SCAN+U (U = 1.7 eV on Mn)", "starting_structure": "a guess, made by putting other elements into another crystal's structure, and relaxing or resizing it with learned potentials"}, "ground_state": {"method": "r²SCAN+U", "program": "dft", "energy_above_hull_meV_per_atom": 0, "magnetic_order": "ferrimagnetic", "kind_of_order_is_decided_in_this_method": false}, "notes_on_the_results": {"notes": ["With 2% less and more volume (steps of 0.02 in ln V), and the shape and atoms relaxed, in the same magnetic order, the pressure changes by +3.42 and −3.10 GPa, which is a bulk modulus of 163 GPa. Each 1% of volume changes a by 0.21%, b by 0.43% and c by 0.35%, and the angles too.", "The integral of the spin density's size, which is 0.65 μB per atom, changes by −0.87% when squeezed and by +0.89% when stretched, so d ln m/d ln V is 0.44. The net moment doesn't change.", "The remaining notes are on the crystal's structure and ground state.", "Against the structure on which the magnetic orders were first compared, the lowest one's relaxation strains the crystal by up to 2.8% and shifts atoms by up to 0.13 Å.", "The crystal comes out as a metal with its U, which suits insulators: a U favours moments, and an order of charges or orbitals that would open a gap can be missed."]}, "run_times": {"this_property": ["r²SCAN+U relaxation in a fixed cell, 11 runs (20 atoms, 378 k-points, spin-polarised): from 1.9 min (4 steps) to 7.5 min (5 steps) on 16 vCPUs, summing to 54 min."]}}